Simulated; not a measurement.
{"formula": "Cu7PS6", "space_group": "P2_13", "property": "band gap under pressure", "method": {"name": "r²SCAN, from cells of slightly less and more volume with the shape and atoms relaxed, at 0 K", "program": "dft", "known_error": "In our tests of r²SCAN on nine mostly stiff crystals without moments, the gap's dE/d ln V was on average 1.0 eV from the measured one and its dE/dP 7 meV per GPa, though a soft crystal's error per GPa can be many times that."}, "notes": ["The remaining notes are on the crystal's structure and ground state.", "r²SCAN puts Cu's and Ag's filled d levels too high, so such a compound's gap is typically 0.6 to 1.1 eV too narrow, and can close."], "caution": "Some of these results are doubtful; see the notes after them.", "structure": {"cell": {"a": 9.614}, "sites": [["Cu", "4a", 0.1095, 0.1095, 0.1095], ["Cu", "12b", 0.0133, 0.3446, 0.3238], ["Cu", "12b", 0.0251, 0.7663, 0.7464], ["P", "4a", 0.4948, 0.4948, 0.4948], ["S", "4a", 0.2402, 0.2402, 0.2402], ["S", "4a", 0.6192, 0.6192, 0.6192], ["S", "4a", 0.9811, 0.9811, 0.9811], ["S", "12b", 0.1198, 0.6377, 0.1175]], "relaxed_in": "r²SCAN", "starting_structure": "a calculated one from the Materials Project"}, "values": {"gap_slope_with_pressure_meV_per_GPa": 8.2, "gap_slope_with_log_volume_eV": -0.59, "least_direct_gap_slope_with_log_volume_eV": -0.47, "hydrostatic_bulk_modulus_GPa": 71.0}, "ground_state": {"method": "r²SCAN", "program": "dft", "energy_above_hull_meV_per_atom": 46, "band_gap_eV": 1.09, "magnetic_order": "none"}, "notes_on_the_results": {"notes": ["With 2% less and more volume (steps of 0.02 in ln V), and the shape and atoms relaxed, the pressure changes by +1.51 and −1.33 GPa, which is a bulk modulus of 71.0 GPa.", "The r²SCAN gap changes by +9 meV when squeezed and by −14 meV when stretched, so dE/d ln V is −0.59 eV and dE/dP is 8.2 meV per GPa.", "The least direct gap changes by +7 meV when squeezed and by −12 meV when stretched, so its dE/d ln V is −0.47 eV and its dE/dP is 6.6 meV per GPa. The two sides differ, so that slope is rough.", "Its elastic constants didn't settle whether the structure is mechanically stable, and these results are for it with its symmetry kept.", "A slope of under 1 eV in the volume is within the method's error, so even its sign is unsure."]}, "run_times": {"this_property": ["r²SCAN relaxation in a fixed cell, 3 runs (56 atoms, 54 k-points): from 68 s (3 steps) to 2.1 min (6 steps) on 16 vCPUs (AMD EPYC), summing to 5.0 min.", "r²SCAN single point with band energies, 3 runs (56 atoms, 3×3×3 k-mesh): from 42 s (bands at 25 k-points) to 64 s (bands at 26 k-points) on 16 vCPUs (AMD EPYC), summing to 2.5 min.", "Together these used 2.0 vCPU-hours."]}}